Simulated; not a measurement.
{"formula": "Ti4Nb4Rh", "space_group": "I4/mmm", "property": "orbital make-up of the electronic states", "method": {"name": "r²SCAN, with Löwdin's projections of the states", "program": "our DFT code", "known_error": "In our tests on 61 crystals, our DFT code and VASP agreed within 0.05 eV on a centre and 1 point on a share nine times in ten, but another choice of orbitals often changes a share by 10 to 60% of itself, and typically moves a centre by 0.1 eV, or by 0.3 for an early metal's d and 0.7 for a metal's p."}, "notes": ["Our DFT code projects the states on free atoms' orbitals, made orthogonal by Löwdin's method, and our own script averages over energy, so counts and shares are approximate.", "A shell's centre is the mean energy of the middle 80% of its filled states, over all its element's atoms, and its marks are the means around their 10% and 90% points. Its count includes its share of the bonds, so a formally empty shell has one too.", "Energies are from the Fermi level, and states are counted down to −12 eV, or −17 for Ti 3d and Nb 4d. A shell may have gaps between its marks, so its centre is a mean and needn't be a level. Weight in a distant band can pull a mark far out, and the centre too.", "Densities of states are of both spins, and are converged to about 5%, except beside narrow peaks and in dips. Those at the Fermi level are averaged over about 0.1 eV, so beside a steep edge they take in its tail.", "The rest of the states lies in shells that aren't named, such as most elements' outer s, or in no orbital, as between the atoms. Most metals' empty p shells aren't projected on, so their neighbours' counts and shares take in part of that weight."], "structure": {"cell": {"a": 9.726, "c": 3.203}, "sites": [["Ti", "8h", 0.3412, 0.3412, 0], ["Nb", "8i", 0.3337, 0, 0], ["Rh", "2a", 0, 0, 0]], "relaxed_in": "r²SCAN", "starting_structure": "a calculated one from the Alexandria database"}, "values": {"filled_shells": {"Ti 3d": {"electrons_per_atom": 2.8, "centre_eV": -1.37, "lower_mark_eV": -3.4, "upper_mark_eV": -0.2}, "Nb 4d": {"electrons_per_atom": 4.4, "centre_eV": -1.65, "lower_mark_eV": -3.3, "upper_mark_eV": -0.3}, "Rh 4d": {"electrons_per_atom": 8.3, "centre_eV": -3.14, "lower_mark_eV": -4.0, "upper_mark_eV": -1.6}}, "states_at_the_fermi_level_per_eV_per_atom": 1.47, "mean_states_per_eV_per_atom_in_ranges_from_the_fermi_level": {"−1.5 to 0 eV": 1.33, "−0.3 to 0 eV": 1.43, "0 to 0.3 eV": 1.26, "0 to 1.5 eV": 0.91}, "shares_at_the_fermi_level_percent": {"Ti 3d": 45, "Nb 4d": 38, "Rh 4d": 3, "the rest": 14}, "states_at_the_fermi_level_per_eV_per_atom_of_its_element": {"Ti 3d": 1.47, "Nb 4d": 1.26, "Rh 4d": 0.4}}, "ground_state": {"method": "r²SCAN", "program": "our DFT code", "energy_above_hull_meV_per_atom": 40, "magnetic_order": "none"}, "notes_on_the_results": {"notes": ["Within 1.5 eV of the Fermi level the density of states, per eV and atom and averaged over about 0.1 eV, is highest (1.55) at −0.60 eV. It stays above half of that from −1.63 to +0.53 eV, which reaches beyond those 1.5 eV. Within 1.5 eV of the Fermi level it is lowest (0.45) at +0.85 eV."]}, "run_times": {"this_property": ["Our DFT code, r²SCAN single point with density of states (9 atoms, 12×12×12 k-mesh, 22×22×22 k-mesh for the density of states): 48 s on 16 vCPUs (AMD EPYC)."]}}